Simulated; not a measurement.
{"material": "amorphous La₀.₉Sc₀.₁O₁.₅ on Si", "family": "amorphous insulators on silicon, germanium and other cubic channels", "design": {"channel": "Si", "host": "La", "guest": "Sc", "share": 0.1, "nitrogen": 0}, "what": "one periodic stack of amorphous La₀.₉Sc₀.₁O₁.₅ and Si(001), with two interfaces", "formula": "La36Sc4O76Si88", "method": "A stack is periodic, with two abrupt interfaces on Si(001), and has no native oxide, interlayer, hydrogen or fixed charge. The insulator has just enough extra anions to take the electrons of the faces' cut bonds. The insulator was melted and quenched between the faces by the learned potential PET-MAD, with every mass set to 25 u, under restraints that keep the channel whole, its back bonds free of anions, the anions apart and the film unpolarised. Then r²SCAN relaxed it for up to about eight steps at one k-point, with the channel's inner planes held, and lined up the two sides by the potentials at their atoms. The insulator's edges are medians over 6 cells of the glass alone, which PET-MAD quenched and r²SCAN relaxed. They are from PBE0 with 1/ε∞ of exact exchange, in one snapshot of PET-MAD's zero-point and 300 K vibrations. The channel's edges are HSE06's at r²SCAN's lattice, with the valence edge raised as spin–orbit coupling raises r²SCAN's. The code is our DFT code, but for the channel's lattice and spin–orbit shift and the glass's ε∞, which are VASP's.", "check_against_measurements": {"summary": "This method failed its check, against internal photoemission from one group on 12 channels and photoemission from seven groups on silicon. Between channels, a change in the insulator's conduction edge over the channel's valence edge was 0.68 eV off (root mean square), where 0.5 was allowed and predicting no change gives 0.70. A change of insulator was 0.69 eV off for electrons, against 0.64, and 0.87 for holes, against 0.92. Without silica, both were about twice as far off as predicting no change. Against internal photoemission, the conduction edges of insulators other than silica lay 0.5 eV too low on silicon, on average, and 0.5 eV too high on germanium. Barriers for holes were 0.7 eV too high on average, and Al₂O₃'s and HfO₂'s on silicon 0.9 to 2.3 eV too high. Nine of the alloy channels weren't compared, SiGe among them. The channel's gap, which the barrier for electrons subtracts, is unchecked, as are the density, the permittivity and the bonds.", "properties": {}}, "caveats": ["The potential feels no long-range field, and it sets where the ions near the interface end up, and so the interface's dipole. Melting eight pairs again in r²SCAN moved their mean barriers by up to 0.7 eV, and the standard errors leave that out.", "A stack has a gap if r²SCAN gives it over 0.3 eV at its one k-point. The others are averaged in, and the mean is unsound if they are the majority.", "By our own rule, a cell is partly crystallised if its cations' strongest Bragg peak is over half a perfect crystal's. Glassy ones have 0.15 to 0.4 of it, and some lie between.", "The hybrid's gaps of these glasses can miss those of real films by about 2 eV either way. Silica's is 9.9 eV against a measured 8.9 (Afanas'ev and Stesmans, 2000)."], "against_photoemission": "This very pair wasn't compared. In the check's LaScO₃ on Si, the insulator's conduction edge over the channel's valence edge is 0.18 eV below one group's measured value, and the barrier for holes is within 0.1 eV of what follows from that group's gap of the insulator. This design may miss by another amount.", "this_stack": {"electron_barrier_ev": 1.616, "hole_barrier_ev": 2.258, "r2scan_gap_at_one_k_point_ev": 1.265}, "mean_of_all_stacks": {"electron_barrier_ev": 1.607, "hole_barrier_ev": 2.267, "percent_with_a_gap": 100.0}, "partly_crystallised": false, "strongest_bragg_peak_of_the_cations": 0.286, "mean_atom_of_the_channel_faces": {"bonds_to_insulator_anions": 2.0, "bonds_to_insulator_cations": 0.0, "bonds_along_the_face": 0.0, "share_with_under_four_bonds": 0.0}, "largest_force_left_ev_angstrom": 0.439, "quench_ps": 13.8, "structure_from_learned_potential": {"lattice_angstrom": [[10.88, 0.0, 0.0], [0.0, 10.88, 0.0], [0.0, 0.0, 31.355]], "sites_fractional": [["Si", 0.9717, 0.9794, 0.4309], ["Si", 0.2666, 0.267, 0.4319], ["Si", 0.0205, 0.5159, 0.4339], ["Si", 0.2333, 0.7251, 0.4359], ["Si", 0.5174, 0.0187, 0.4364], ["Si", 0.7292, 0.2283, 0.4344], ["Si", 0.4763, 0.4743, 0.4305], ["Si", 0.7619, 0.7668, 0.4318], ["Si", 0.1255, 0.3755, 0.3901], ["Si", 0.3771, 0.1243, 0.3913], ["Si", 0.1257, 0.8719, 0.3925], ["Si", 0.3715, 0.6224, 0.3904], ["Si", 0.6232, 0.3688, 0.3901], ["Si", 0.8697, 0.1247, 0.3895], ["Si", 0.6199, 0.8767, 0.391], ["Si", 0.8744, 0.6223, 0.3913], ["Si", 0.999, 0.2498, 0.3476], ["Si", 0.2497, 0.9989, 0.3484], ["Si", 0.9997, 0.7488, 0.3475], ["Si", 0.2485, 0.4996, 0.3461], ["Si", 0.4987, 0.2472, 0.3462], ["Si", 0.7464, 0.9983, 0.3464], ["Si", 0.4978, 0.7492, 0.3478], ["Si", 0.7491, 0.498, 0.3478], ["Si", 0.125, 0.125, 0.3036], ["Si", 0.375, 0.375, 0.3036], ["Si", 0.125, 0.625, 0.3036], ["Si", 0.375, 0.875, 0.3036], ["Si", 0.625, 0.125, 0.3036], ["Si", 0.875, 0.375, 0.3036], ["Si", 0.625, 0.625, 0.3036], ["Si", 0.875, 0.875, 0.3036], ["Si", 0.0, 0.0, 0.2602], ["Si", 0.25, 0.25, 0.2602], ["Si", 0.0, 0.5, 0.2602], ["Si", 0.25, 0.75, 0.2602], ["Si", 0.5, 0.0, 0.2602], ["Si", 0.75, 0.25, 0.2602], ["Si", 0.5, 0.5, 0.2602], ["Si", 0.75, 0.75, 0.2602], ["Si", 0.125, 0.375, 0.2169], ["Si", 0.375, 0.125, 0.2169], ["Si", 0.125, 0.875, 0.2169], ["Si", 0.375, 0.625, 0.2169], ["Si", 0.625, 0.375, 0.2169], ["Si", 0.875, 0.125, 0.2169], ["Si", 0.625, 0.875, 0.2169], ["Si", 0.875, 0.625, 0.2169], ["Si", 0.0, 0.25, 0.1735], ["Si", 0.25, 0.0, 0.1735], ["Si", 0.0, 0.75, 0.1735], ["Si", 0.25, 0.5, 0.1735], ["Si", 0.5, 0.25, 0.1735], ["Si", 0.75, 0.0, 0.1735], ["Si", 0.5, 0.75, 0.1735], ["Si", 0.75, 0.5, 0.1735], ["Si", 0.125, 0.125, 0.1301], ["Si", 0.375, 0.375, 0.1301], ["Si", 0.125, 0.625, 0.1301], ["Si", 0.375, 0.875, 0.1301], ["Si", 0.625, 0.125, 0.1301], ["Si", 0.875, 0.375, 0.1301], ["Si", 0.625, 0.625, 0.1301], ["Si", 0.875, 0.875, 0.1301], ["Si", 0.0022, 0.0005, 0.0854], ["Si", 0.2507, 0.2482, 0.0851], ["Si", 0.0017, 0.4985, 0.0867], ["Si", 0.2529, 0.7495, 0.0863], ["Si", 0.5018, 0.9964, 0.0862], ["Si", 0.7513, 0.25, 0.0866], ["Si", 0.5017, 0.5006, 0.0847], ["Si", 0.7493, 0.7489, 0.0851], ["Si", 0.1248, 0.3744, 0.0417], ["Si", 0.3769, 0.1197, 0.0422], ["Si", 0.1337, 0.879, 0.0422], ["Si", 0.3793, 0.629, 0.0406], ["Si", 0.631, 0.3758, 0.0414], ["Si", 0.8785, 0.1289, 0.0423], ["Si", 0.6223, 0.87, 0.0401], ["Si", 0.8789, 0.624, 0.0426], ["Si", 0.9808, 0.2726, 0.9968], ["Si", 0.2732, 0.9818, 0.9951], ["Si", 0.025, 0.735, 0.002], ["Si", 0.2359, 0.5171, 0.0002], ["Si", 0.5239, 0.2249, 0.0017], ["Si", 0.738, 0.0149, 0.0015], ["Si", 0.4775, 0.7699, 0.9919], ["Si", 0.7766, 0.482, 0.9976], ["O", 0.8692, 0.872, 0.4452], ["O", 0.9504, 0.0935, 0.776], ["O", 0.4905, 0.7324, 0.7135], ["O", 0.0754, 0.5798, 0.6082], ["O", 0.8481, 0.4072, 0.8215], ["O", 0.3758, 0.3892, 0.8715], ["La", 0.1427, 0.371, 0.6126], ["La", 0.1616, 0.7951, 0.8057], ["O", 0.6314, 0.1207, 0.987], ["La", 0.5645, 0.317, 0.619], ["O", 0.1237, 0.6229, 0.4485], ["O", 0.9818, 0.783, 0.9549], ["La", 0.237, 0.448, 0.8188], ["O", 0.4527, 0.2052, 0.5569], ["O", 0.1282, 0.625, 0.9882], ["O", 0.4337, 0.1122, 0.8753], ["O", 0.2475, 0.7298, 0.8725], ["La", 0.1064, 0.6276, 0.9092], ["O", 0.1131, 0.1711, 0.871], ["La", 0.1064, 0.6206, 0.7028], ["Sc", 0.3125, 0.1177, 0.5948], ["O", 0.671, 0.6501, 0.6358], ["O", 0.1052, 0.3588, 0.688], ["La", 0.7025, 0.5123, 0.7022], ["Sc", 0.4393, 0.5812, 0.7521], ["La", 0.66, 0.152, 0.7223], ["O", 0.1535, 0.1434, 0.5645], ["Sc", 0.6314, 0.7995, 0.7525], ["O", 0.3201, 0.9444, 0.5622], ["O", 0.1619, 0.2676, 0.7796], ["La", 0.3459, 0.9137, 0.6968], ["O", 0.5121, 0.4355, 0.6779], ["O", 0.2153, 0.042, 0.9528], ["O", 0.4744, 0.8448, 0.6299], ["O", 0.2427, 0.7527, 0.6575], ["O", 0.6462, 0.1444, 0.7981], ["O", 0.4319, 0.3995, 0.774], ["O", 0.6659, 0.3218, 0.8872], ["O", 0.9066, 0.6754, 0.876], ["La", 0.2696, 0.2499, 0.915], ["La", 0.6776, 0.8673, 0.6343], ["La", 0.4347, 0.082, 0.8038], ["O", 0.8486, 0.0904, 0.5464], ["O", 0.2445, 0.9908, 0.7924], ["O", 0.8434, 0.1194, 0.8827], ["La", 0.6302, 0.3813, 0.8151], ["O", 0.5913, 0.5894, 0.8652], ["La", 0.7582, 0.7516, 0.9251], ["O", 0.1107, 0.831, 0.7288], ["O", 0.9001, 0.5841, 0.6873], ["O", 0.92, 0.9259, 0.6362], ["O", 0.199, 0.4269, 0.5412], ["O", 0.6932, 0.9301, 0.7084], ["La", 0.8653, 0.8683, 0.5274], ["La", 0.962, 0.2928, 0.7421], ["O", 0.6294, 0.422, 0.5559], ["O", 0.3031, 0.5361, 0.7095], ["La", 0.9072, 0.3256, 0.8867], ["La", 0.6216, 0.1182, 0.9069], ["O", 0.717, 0.7217, 0.4782], ["La", 0.1264, 0.875, 0.6134], ["O", 0.0224, 0.9417, 0.8446], ["O", 0.0097, 0.0295, 0.4781], ["O", 0.9722, 0.4652, 0.4798], ["O", 0.5296, 0.8841, 0.7952], ["O", 0.3702, 0.3716, 0.4483], ["O", 0.628, 0.1202, 0.45], ["La", 0.0007, 0.2411, 0.5152], ["O", 0.8777, 0.3774, 0.9803], ["La", 0.4278, 0.6364, 0.6452], ["O", 0.6576, 0.8944, 0.5548], ["La", 0.6332, 0.104, 0.5367], ["O", 0.6385, 0.6055, 0.7691], ["O", 0.2847, 0.7726, 0.4816], ["O", 0.4763, 0.2656, 0.9545], ["Sc", 0.1061, 0.1009, 0.8125], ["O", 0.3474, 0.6554, 0.7982], ["O", 0.7384, 0.3399, 0.7437], ["La", 0.8005, 0.9866, 0.8247], ["O", 0.0949, 0.4411, 0.877], ["O", 0.3752, 0.8773, 0.9804], ["O", 0.4438, 0.1201, 0.7228], ["O", 0.3343, 0.281, 0.6303], ["O", 0.5318, 0.522, 0.4755], ["La", 0.7447, 0.5078, 0.5029], ["O", 0.7239, 0.5423, 0.9544], ["La", 0.926, 0.9371, 0.717], ["La", 0.2195, 0.9889, 0.5017], ["O", 0.8774, 0.6405, 0.5448], ["O", 0.7802, 0.2841, 0.4788], ["O", 0.4656, 0.9756, 0.4826], ["O", 0.6616, 0.1174, 0.6152], ["O", 0.2034, 0.2028, 0.4738], ["La", 0.8653, 0.6176, 0.8088], ["O", 0.0686, 0.5984, 0.783], ["O", 0.527, 0.7164, 0.9466], ["O", 0.0742, 0.8372, 0.5408], ["O", 0.7609, 0.3575, 0.6446], ["O", 0.0293, 0.2223, 0.9514], ["La", 0.4741, 0.7565, 0.8567], ["O", 0.9504, 0.3385, 0.5787], ["O", 0.2442, 0.0247, 0.6469], ["O", 0.7889, 0.9652, 0.9562], ["O", 0.2831, 0.47, 0.9541], ["O", 0.8736, 0.1418, 0.6956], ["La", 0.8684, 0.1643, 0.6213], ["La", 0.8549, 0.5372, 0.6135], ["La", 0.0148, 0.0153, 0.9165], ["O", 0.4012, 0.6111, 0.5676], ["La", 0.4634, 0.7986, 0.5414], ["O", 0.8155, 0.8173, 0.7752], ["La", 0.0957, 0.6121, 0.5346], ["La", 0.3213, 0.3163, 0.7107], ["O", 0.6684, 0.8851, 0.8766], ["La", 0.5218, 0.473, 0.922], ["La", 0.4072, 0.4192, 0.5305]]}, "structure_after_r2scan": {"lattice_angstrom": [[10.88, 0.0, 0.0], [0.0, 10.88, 0.0], [0.0, 0.0, 31.355]], "sites_fractional": [["Si", 0.9737, 0.982, 0.4319], ["Si", 0.2657, 0.2653, 0.4327], ["Si", 0.0203, 0.5162, 0.4347], ["Si", 0.2298, 0.7247, 0.4367], ["Si", 0.5174, 0.0187, 0.4352], ["Si", 0.7273, 0.2297, 0.4353], ["Si", 0.4757, 0.477, 0.4319], ["Si", 0.7639, 0.7694, 0.4318], ["Si", 0.1248, 0.3755, 0.3907], ["Si", 0.3763, 0.1244, 0.391], ["Si", 0.1251, 0.8726, 0.393], ["Si", 0.3706, 0.624, 0.3913], ["Si", 0.6226, 0.3714, 0.3909], ["Si", 0.8702, 0.1269, 0.3905], ["Si", 0.6211, 0.8767, 0.3908], ["Si", 0.8755, 0.6236, 0.3915], ["Si", 0.999, 0.2501, 0.3476], ["Si", 0.2493, 0.9984, 0.3482], ["Si", 0.0003, 0.7495, 0.3474], ["Si", 0.2488, 0.4996, 0.3465], ["Si", 0.4993, 0.2483, 0.3464], ["Si", 0.7477, 0.9995, 0.3466], ["Si", 0.4978, 0.749, 0.3478], ["Si", 0.7495, 0.4987, 0.3479], ["Si", 0.125, 0.125, 0.3036], ["Si", 0.375, 0.375, 0.3036], ["Si", 0.125, 0.625, 0.3036], ["Si", 0.375, 0.875, 0.3036], ["Si", 0.625, 0.125, 0.3036], ["Si", 0.875, 0.375, 0.3036], ["Si", 0.625, 0.625, 0.3036], ["Si", 0.875, 0.875, 0.3036], ["Si", 0.0, 0.0, 0.2602], ["Si", 0.25, 0.25, 0.2602], ["Si", 0.0, 0.5, 0.2602], ["Si", 0.25, 0.75, 0.2602], ["Si", 0.5, 0.0, 0.2602], ["Si", 0.75, 0.25, 0.2602], ["Si", 0.5, 0.5, 0.2602], ["Si", 0.75, 0.75, 0.2602], ["Si", 0.125, 0.375, 0.2169], ["Si", 0.375, 0.125, 0.2169], ["Si", 0.125, 0.875, 0.2169], ["Si", 0.375, 0.625, 0.2169], ["Si", 0.625, 0.375, 0.2169], ["Si", 0.875, 0.125, 0.2169], ["Si", 0.625, 0.875, 0.2169], ["Si", 0.875, 0.625, 0.2169], ["Si", 0.0, 0.25, 0.1735], ["Si", 0.25, 0.0, 0.1735], ["Si", 0.0, 0.75, 0.1735], ["Si", 0.25, 0.5, 0.1735], ["Si", 0.5, 0.25, 0.1735], ["Si", 0.75, 0.0, 0.1735], ["Si", 0.5, 0.75, 0.1735], ["Si", 0.75, 0.5, 0.1735], ["Si", 0.125, 0.125, 0.1301], ["Si", 0.375, 0.375, 0.1301], ["Si", 0.125, 0.625, 0.1301], ["Si", 0.375, 0.875, 0.1301], ["Si", 0.625, 0.125, 0.1301], ["Si", 0.875, 0.375, 0.1301], ["Si", 0.625, 0.625, 0.1301], ["Si", 0.875, 0.875, 0.1301], ["Si", 0.0006, 0.0019, 0.0857], ["Si", 0.2496, 0.2496, 0.0857], ["Si", 0.0012, 0.4991, 0.0871], ["Si", 0.2508, 0.7511, 0.0868], ["Si", 0.5005, 0.9979, 0.0866], ["Si", 0.7507, 0.2506, 0.0868], ["Si", 0.5005, 0.5016, 0.0853], ["Si", 0.7481, 0.7503, 0.0858], ["Si", 0.1247, 0.3756, 0.0421], ["Si", 0.3748, 0.1219, 0.0431], ["Si", 0.1303, 0.8801, 0.0429], ["Si", 0.3772, 0.6304, 0.042], ["Si", 0.629, 0.3772, 0.0423], ["Si", 0.8771, 0.1293, 0.0422], ["Si", 0.6215, 0.8722, 0.0412], ["Si", 0.8773, 0.6258, 0.044], ["Si", 0.9792, 0.2753, 0.9976], ["Si", 0.2699, 0.9846, 0.9966], ["Si", 0.0213, 0.736, 0.0026], ["Si", 0.234, 0.521, 0.001], ["Si", 0.5216, 0.2273, 0.0025], ["Si", 0.7351, 0.0164, 0.0015], ["Si", 0.475, 0.773, 0.9947], ["Si", 0.7745, 0.4853, 0.9993], ["O", 0.8697, 0.8753, 0.4458], ["O", 0.9387, 0.1066, 0.7768], ["O", 0.4713, 0.7531, 0.7097], ["O", 0.0693, 0.5667, 0.6136], ["O", 0.8391, 0.4175, 0.8212], ["O", 0.3778, 0.4001, 0.8705], ["La", 0.1313, 0.3567, 0.6143], ["La", 0.1485, 0.805, 0.8085], ["O", 0.6277, 0.1222, 0.988], ["La", 0.5603, 0.3331, 0.6169], ["O", 0.1232, 0.6212, 0.4512], ["O", 0.9753, 0.7824, 0.956], ["La", 0.2318, 0.4591, 0.8181], ["O", 0.4554, 0.2194, 0.5549], ["O", 0.125, 0.6265, 0.9893], ["O", 0.4225, 0.1214, 0.8776], ["O", 0.2405, 0.7396, 0.8738], ["La", 0.0992, 0.6332, 0.909], ["O", 0.1114, 0.1735, 0.8705], ["La", 0.091, 0.6279, 0.7036], ["Sc", 0.3241, 0.123, 0.5959], ["O", 0.729, 0.6726, 0.6471], ["O", 0.1056, 0.3511, 0.688], ["La", 0.6913, 0.5227, 0.7033], ["Sc", 0.4283, 0.5978, 0.7506], ["La", 0.6447, 0.1636, 0.7215], ["O", 0.1544, 0.135, 0.5704], ["Sc", 0.6182, 0.8143, 0.7499], ["O", 0.3427, 0.9584, 0.5615], ["O", 0.1578, 0.2796, 0.7806], ["La", 0.3095, 0.9235, 0.7105], ["O", 0.4981, 0.4558, 0.6752], ["O", 0.2102, 0.0452, 0.9548], ["O", 0.4908, 0.7896, 0.6097], ["O", 0.2267, 0.7711, 0.6574], ["O", 0.6317, 0.1564, 0.801], ["O", 0.4234, 0.4171, 0.7731], ["O", 0.661, 0.3316, 0.8884], ["O", 0.9033, 0.6793, 0.874], ["La", 0.2645, 0.2578, 0.914], ["La", 0.6691, 0.8693, 0.6334], ["La", 0.4232, 0.0946, 0.8053], ["O", 0.8422, 0.0864, 0.5461], ["O", 0.2336, 0.9991, 0.7876], ["O", 0.8376, 0.1289, 0.8835], ["La", 0.619, 0.3863, 0.815], ["O", 0.5966, 0.6123, 0.8693], ["La", 0.748, 0.752, 0.9211], ["O", 0.0989, 0.8444, 0.7292], ["O", 0.9035, 0.5319, 0.7106], ["O", 0.9152, 0.9435, 0.6377], ["O", 0.1746, 0.4124, 0.54], ["O", 0.6827, 0.9447, 0.7068], ["La", 0.8688, 0.8692, 0.5281], ["La", 0.9477, 0.3163, 0.7396], ["O", 0.6504, 0.4599, 0.563], ["O", 0.2839, 0.5487, 0.7112], ["La", 0.8996, 0.3356, 0.886], ["La", 0.615, 0.1259, 0.9065], ["O", 0.7168, 0.7229, 0.4778], ["La", 0.1219, 0.91, 0.615], ["O", 0.0129, 0.9501, 0.8443], ["O", 0.0148, 0.0316, 0.4785], ["O", 0.9675, 0.46, 0.4789], ["O", 0.5158, 0.8981, 0.7926], ["O", 0.3688, 0.3732, 0.4476], ["O", 0.6259, 0.1213, 0.4496], ["La", 0.0002, 0.2444, 0.5155], ["O", 0.876, 0.381, 0.9828], ["La", 0.3873, 0.6385, 0.6432], ["O", 0.6631, 0.8905, 0.5532], ["La", 0.6257, 0.0955, 0.5359], ["O", 0.6209, 0.6248, 0.7675], ["O", 0.2818, 0.7738, 0.4821], ["O", 0.472, 0.2711, 0.9561], ["Sc", 0.0973, 0.1138, 0.8103], ["O", 0.3412, 0.6729, 0.7975], ["O", 0.7159, 0.3467, 0.7454], ["La", 0.7919, 0.9992, 0.8243], ["O", 0.0946, 0.4429, 0.8789], ["O", 0.3729, 0.8801, 0.9831], ["O", 0.4294, 0.134, 0.7274], ["O", 0.3333, 0.2934, 0.6278], ["O", 0.5248, 0.521, 0.4784], ["La", 0.7459, 0.5115, 0.5021], ["O", 0.7228, 0.5464, 0.9561], ["La", 0.9119, 0.9542, 0.7179], ["La", 0.2273, 0.9889, 0.5038], ["O", 0.8846, 0.6407, 0.5449], ["O", 0.7739, 0.2847, 0.4804], ["O", 0.4668, 0.9739, 0.4813], ["O", 0.6434, 0.1212, 0.6142], ["O", 0.2127, 0.2064, 0.4761], ["La", 0.8581, 0.6252, 0.8053], ["O", 0.0676, 0.6116, 0.7859], ["O", 0.5246, 0.7176, 0.95], ["O", 0.0804, 0.8428, 0.545], ["O", 0.7489, 0.3607, 0.6474], ["O", 0.0261, 0.2274, 0.9517], ["La", 0.4678, 0.7678, 0.8547], ["O", 0.9379, 0.3297, 0.5792], ["O", 0.2623, 0.0361, 0.6507], ["O", 0.7848, 0.9655, 0.9563], ["O", 0.2835, 0.4746, 0.9552], ["O", 0.862, 0.1563, 0.696], ["La", 0.8512, 0.1637, 0.621], ["La", 0.8471, 0.5295, 0.6101], ["La", 0.0094, 0.0221, 0.9157], ["O", 0.3554, 0.6004, 0.5637], ["La", 0.4682, 0.7818, 0.5382], ["O", 0.8026, 0.8297, 0.7739], ["La", 0.1066, 0.6165, 0.5402], ["La", 0.314, 0.325, 0.7112], ["O", 0.6549, 0.8996, 0.8765], ["La", 0.519, 0.4805, 0.9221], ["La", 0.3803, 0.4102, 0.5289]]}, "definitions": "The barrier for holes is the channel's valence edge less the insulator's, and that for electrons is the insulator's conduction edge less the channel's. By our own rule, the glass's valence edge passes over one filled level for every 20 anions, which in oxides usually puts it 0.2 to 0.7 eV under the highest, and with nitrogen can put it further. Its conduction edge passes over up to as many empty levels that are spread over fewer than ten atoms.", "run_times": ["r²SCAN and HSE06 on the channel's crystal in our DFT code (8 atoms): 26 s on 16 vCPUs (Intel Xeon).", "melt, quench and vibrations of the glass with PET-MAD, 6 runs (95 atoms): 1,626 to 1,825 s each on 4 vCPUs (AMD EPYC).", "r²SCAN relaxation of the glass in our DFT code, 6 runs (95 atoms): 167 to 710 s each on 16 vCPUs (AMD EPYC, Intel Xeon).", "levels of the glass in our DFT code, once with HSE06 and twice with dielectric-dependent PBE0, 6 runs (95 atoms): 281 to 521 s each on 16 vCPUs (AMD EPYC).", "melt and quench of the insulator on the channel with PET-MAD, 10 runs (204 atoms): 516 to 939 s each on 16 vCPUs (AMD EPYC, Intel Xeon).", "r²SCAN relaxation of the stack in our DFT code, 10 runs (204 atoms): 164 to 266 s each on 16 vCPUs (AMD EPYC, Intel Xeon)."]}